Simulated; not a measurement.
{"formula": "Sn0.881Hf0.119O2", "space_group": "P4_2/mnm", "property": "random alloy", "of": {"alloy": "Sn1-xHfxO2", "x": 0.119}, "method": {"name": "r²SCAN on a special quasirandom cell of 126 atoms, at 0 K and without the entropy of mixing; the gap is HSE06's without spin–orbit coupling, self-consistent on one k-point, plus what a dense mesh adds in the end members, and with degenerate band edges averaged", "program": "The DFT code, and icet 4.0 for the arrangement", "known_error": "In our tests on 31 oxides and halides of Zn, Cd, Ga, In, Ge, Sn or Sb, HSE06's gap was nearly always narrower than the measured one, by 0.55 eV on average; in 15 alloys, mostly of tetrahedral semiconductors, its bowing was 0.2 eV off on average."}, "notes": ["In our tests two codes' mixing energies differed by up to 1.3 meV per atom, which here would be 0.04 eV in the interaction parameter.", "The distances are means over each shared site's 6 nearest atoms.", "The formation energy is relative to hcp Hf, grey Sn and O₂ molecules."], "structure": {"cell": {"a": 4.77, "c": 3.206}, "sites": [[{"Sn": 0.881, "Hf": 0.119}, "2a", 0, 0, 0], ["O", "4f", 0.3056, 0.3056, 0]], "relaxed_in": "r²SCAN", "starting_structure": "one between the relaxed SnO2 and HfO2, both begun in the structure of SnO2, which is a measured one from the Crystallography Open Database"}, "values": {"band_gap_eV": 3.2, "band_gap_with_spin_orbit_eV": 3.2, "gap_type": "direct", "valence_top_at": "Γ", "conduction_bottom_at": "Γ", "bowing_at_this_x_eV": -0.29, "end_members_gaps_in_this_structure_eV": {"SnO2": 2.84, "HfO2": 5.63}, "mixing_energy_meV_per_atom": 7.2, "interaction_parameter_eV_per_shared_site": 0.206, "formation_energy_eV_per_atom": -2.087, "density_g_per_cm3": 7.19, "volume_Å3_per_atom": 12.15, "volume_above_vegards_law_percent": 0.1, "mean_nearest_neighbour_distances_Å": {"Sn–O": 2.07, "Hf–O": 2.08}}, "ground_state": {"method": "r²SCAN", "program": "dft", "energy_above_hull_meV_per_atom": 12}, "notes_on_the_results": {"notes": ["Among measured and predicted phases the hull is of SnO2 (P4_2/mnm) and HfO2 (P2_1/c), and lies 5 meV per atom below the end members in this structure, from which the mixing energy is taken.", "The structure is the supercell's average, in SnO2's symmetry, and the atoms lie up to 0.03 Å from its sites. A learned potential took the relaxation's first steps, and DFT finished it."]}, "run_times": {"this_property": ["r²SCAN single point, 4 runs (6 atoms): from 4 s (72 k-points) to 11 s (168 k-points) on 4 vCPUs, summing to 29 s.", "r²SCAN relaxation (6 atoms, 175 k-points, 5 steps): 5 s on 4 vCPUs (Intel Xeon).", "r²SCAN single point with band energies, 2 runs (6 atoms, 175 k-points): 4 s (bands at 3 k-points) and 9 s (bands at 93 k-points) on 4 vCPUs (Intel Xeon).", "r²SCAN+SOC single point with band energies (6 atoms, 72 k-points, bands at 9 k-points): 6 s on 4 vCPUs (Intel Xeon).", "The learned potential PET-MAD, first guess at the structure, which DFT may not use (6 atoms): 11 s on 4 vCPUs (AMD EPYC).", "r²SCAN single point, 4 runs (6 atoms): from 7 s (175 k-points, spin-polarised) to 9 s (90 k-points, spin-polarised) on 4 vCPUs (AMD EPYC), summing to 30 s.", "r²SCAN relaxation, 3 runs (6 atoms): from 5 s (72 k-points, 2 steps) to 8 s (54 k-points, 7 steps) on 4 vCPUs (AMD EPYC), summing to 21 s.", "r²SCAN relaxation (126 atoms, 2×2×2 k-mesh, 5 steps): 1.7 min on 16 vCPUs (AMD EPYC).", "r²SCAN single point with band energies, 4 runs (6 atoms): from 4 s (21 k-points, bands at 5 k-points) to 6 s (175 k-points, bands at 93 k-points) on 4 vCPUs (AMD EPYC), summing to 20 s.", "r²SCAN single point with band energies (126 atoms, 1 k-point, bands at 1 k-point): 17 s on 16 vCPUs (AMD EPYC).", "The learned potential PET-MAD, relaxations of the shaken end members, with the choice of their supercell (126 atoms): 70 s on 4 vCPUs (AMD EPYC).", "HSE06 single point with band energies, 4 runs (6 atoms, bands at 5 k-points): from 8 s (175 k-points) to 9 s (21 k-points) on 16 vCPUs (AMD EPYC), summing to 35 s.", "icet and the learned potential PET-MAD, search for a special quasirandom structure, and its relaxation to start DFT from (126 atoms): 65 s on 4 vCPUs (AMD EPYC).", "r²SCAN+SOC single point with band energies, 2 runs (6 atoms, 21 k-points, bands at 5 k-points): 6 to 8 s each on 4 vCPUs (AMD EPYC).", "HSE06 single point with unfolded bands (126 atoms, 1 k-point, bands at 1 k-point): 21 min on 16 vCPUs (AMD EPYC).", "Together these used 6.5 vCPU-hours.", "Of these, the runs added for a random alloy's supercell (methods run: r²SCAN, a learned potential, HSE06, r²SCAN+SOC) used 6.5 vCPU-hours.", "A calculation may also rest on runs that weren't added for it.", "Its runs, timed or not, include those on its pure end members."]}}